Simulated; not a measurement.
{"formula": "AgWAsO6", "space_group": "P-31c", "property": "refractive index and optical absorption", "method": {"name": "r²SCAN by independent particles, moved to HSE06's gap, without excitons, local fields, phonons or spin–orbit coupling", "program": "dft", "known_error": "In our tests on 54 crystals with direct gaps over 1.2 eV, it missed the refractive index measured below the gap by 3% on average, while Abbe numbers were about a quarter too high, and absorption near the edge was often only half the measured."}, "notes": ["The onsets share the error of HSE06's gap. In our tests on nine compounds of Cu with an early transition metal, HSE06 was usually too wide, by 0.3 eV on average, and in two such oxides of Ag it was within 0.25.", "The remaining notes are on the crystal's structure and ground state.", "r²SCAN puts Cu's and Ag's filled d levels too high, so such a compound's gap is typically 0.8 to 1.5 eV too narrow, and can close."], "caution": "Some of these results are doubtful; see the notes after them.", "values": {"refractive_index_at_long_wavelengths": 2.23, "electronic_permittivity": 4.96, "refractive_index_at_589_nm": 2.38, "refractive_index_at_589_nm_by_polarisation": {"across c": 2.44, "along c": 2.27}, "birefringence_at_long_wavelengths": 0.151, "birefringence_at_589_nm": 0.162, "abbe_number": null, "onset_of_direct_absorption_at_1_per_μm_eV": 1.8, "onset_above_band_gap_eV": 0.25, "onset_of_direct_absorption_at_10_per_μm_eV": 3.05, "direct_absorption_at_589_nm_per_μm": 1.6, "efficiency_of_an_ideal_solar_cell_0.5_μm_thick_by_direct_absorption_percent": 20.0}, "structure": {"cell": {"a": 5.051, "c": 10.262}, "sites": [["Ag", "2b", 0, 0, 0], ["W", "2c", "1/3", "2/3", 0.25], ["As", "2d", "2/3", "1/3", 0.25], ["O", "12i", 0.0123, 0.3911, 0.6485]], "relaxed_in": "r²SCAN", "starting_structure": "a calculated one from the Alexandria database"}, "ground_state": {"method": "r²SCAN", "program": "dft", "energy_above_hull_meV_per_atom": 100, "magnetic_order": "none"}, "notes_on_the_results": {"notes": ["Every transition is moved up by 1.09 eV, which makes the least direct gap 1.75 eV, as in HSE06. The band gap in HSE06 is 1.55 eV, and without phonons nothing is absorbed between the two.", "The transition across r²SCAN's least direct gap, at Γ, is weak: its Kane energy 2|p|²/m is 0.13 eV, as a mean over polarisations (0.19 across c and 0.00 along c). That is summed over the 2 transitions within about 0.03 eV of the lowest. No transition at that point up to 3.0 eV higher has a mean Kane energy of 1 eV.", "Some polarisation reaches 1 per μm at 1.78 eV, and at 2.42 eV all of them do, a spread of 0.64 eV. By axis, it is first reached at 1.78 eV across c and 2.42 eV along c.", "Up to 9 eV, the mean ε₂, smoothed by 0.1 eV, has peaks of 1.3 at 3.0 eV, 3.4 at 3.9 eV, 3.8 at 5.1 eV and 5.6 at 6.3 eV.", "Light of 589 nm lies above the direct gap, so the index there is the real part of a complex one, which we haven't tested and which can change fast with the wavelength. The mean index rises by 0.1223 from 656 to 486 nm, for an Abbe number of 11.3, which doesn't count, since the crystal absorbs at or near those wavelengths.", "Sunlight (AM1.5G) offers 27.2 mA/cm² above the band gap of 1.55 eV, of which a film 500 nm thick on a mirror, with no reflection at its front, absorbs 17.5 by direct transitions. With only the radiative loss of a perfect absorber with that gap, a film's efficiency would be 20.0%. That is as uncertain as the absorption near the edge.", "The shift exceeds the gap that it corrects, so the strength of the absorption near the edge is uncertain. If p, d or f levels of W form a band edge, spin–orbit coupling mixes them, which can brighten a weak or forbidden transition, though not one that parity forbids, and can shrink the spread between polarisations.", "Spin–orbit coupling, which is left out, narrows the least direct gap by 0.05 eV, and may move the onsets by as much."]}, "run_times": {"this_property": ["HSE06 single point with band energies (18 atoms, 75 k-points, bands at 4 k-points): 43 s on 16 vCPUs (AMD EPYC).", "r²SCAN single point with independent-particle optics, 2 runs (18 atoms, 196 k-points): 19 s (1 k-point for the optics, 33 empty bands) and 9.4 min (61 empty bands, k·p interpolation between the k-points) on 4 vCPUs (AMD EPYC).", "Together these used 50 vCPU-minutes."]}}